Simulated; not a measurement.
{"formula": "BaMgFeF7", "space_group": "P2_1/c", "property": "relaxed structure and formation energy", "method": {"name": "r²SCAN+U (U = 2.5 eV on Fe)", "program": "dft", "known_error": "On oxides and halides with a U in our tests, it missed measured formation enthalpies by 0.03 eV per atom and volumes by 1% on average. Its competing phases and elements may have used any of our builds. Put on one zero, their energies agreed within 0.13 meV per atom in nine of ten, but about one magnetic run in fifty ended in another state."}, "notes": ["A learned potential took the relaxation's first steps, and DFT finished it. No distortion of lower symmetry was looked for, except any that an order of spins or orbitals brings, so the crystal may be unstable against one.", "The hull is built from a list of measured and predicted phases of these elements, in the same method. Most of those were relaxed by a learned potential and then loosely by DFT, which in a few left the potential's cell as it was.", "The energies of the metals with a U, and of O₂, F₂ and Cl₂, each have a shift that is fitted to measured formation enthalpies.", "In our tests on fluorides of Cr and Co, the method favoured the metal's higher valence by about 0.2 eV per metal atom, which bears on the energy above the hull.", "A label such as F1 counts that element's sites, in the structure's order.", "The formation energy is relative to bcc Ba, hcp Mg, Fe's fitted energy and F₂'s fitted energy.", "Our list of phases has no other structure of this formula, so none was compared.", "The relaxed crystal is itself among the listed phases, one from the Materials Project.", "In our tests on five chlorides and bromides, the gap in r²SCAN with a U was up to 1.5 eV too narrow. We have tested no fluoride, whose gap may be several eV too narrow.", "r²SCAN+U can choose the wrong magnetic order, or give one to a crystal that really has none."], "caution": "Some of these results are doubtful; see the notes after them.", "structure": {"cell": {"a": 5.545, "b": 9.861, "c": 9.566, "beta": 92.94}, "sites": [["Ba", "4e", 0.2369, 0.1791, 0.0009], ["Mg", "4e", 0.1982, 0.6063, 0.8098], ["Fe", "4e", 0.3051, 0.6093, 0.187], ["F", "4e", 0.0288, 0.7151, 0.2488], ["F", "4e", 0.1134, 0.5405, 0.6275], ["F", "4e", 0.1254, 0.0491, 0.6299], ["F", "4e", 0.2462, 0.6898, 0.0002], ["F", "4e", 0.3831, 0.053, 0.3739], ["F", "4e", 0.3871, 0.5426, 0.3679], ["F", "4e", 0.4762, 0.7193, 0.7475]], "relaxed_in": "r²SCAN+U (U = 2.5 eV on Fe)", "before_relaxation": {"source": "a calculated one from the Materials Project", "space_group": "P2_1/c", "cell": {"a": 5.64, "b": 9.995, "c": 9.704, "beta": 93.08}, "sites": [["Ba", "4e", 0.2365, 0.1781, 0.001], ["Mg", "4e", 0.1977, 0.6052, 0.81], ["Fe", "4e", 0.3051, 0.6096, 0.1872], ["F", "4e", 0.0292, 0.7137, 0.249], ["F", "4e", 0.1128, 0.5414, 0.6273], ["F", "4e", 0.1273, 0.0492, 0.6311], ["F", "4e", 0.2426, 0.6886, 0.0011], ["F", "4e", 0.3851, 0.0537, 0.3741], ["F", "4e", 0.389, 0.542, 0.3671], ["F", "4e", 0.4735, 0.7201, 0.7482]]}}, "values": {"formation_energy_eV_per_atom": -3.503, "energy_above_hull_meV_per_atom": 3, "band_gap_eV": 3.95, "gap_is_direct": true, "least_direct_gap_eV": 3.95, "density_g_per_cm3": 4.46, "volume_Å3_per_atom": 13.06, "magnetic_order": "antiferromagnetic", "kind_of_order_is_decided_in_this_method": false, "net_moment_μB_per_formula_unit": 0.0, "dimensions_of_bonding": 3, "is_polar": false, "nearest_neighbours_Å": {"Fe–F": 1.88, "Mg–F": 1.9, "Ba–F": 2.59}, "neighbours": {"Ba": "12 F at 2.59 to 3.14 Å [BaF₁₂ anticuboctahedron]", "Mg": "6 F at 1.90 to 2.07 Å [MgF₆ octahedron, angles 78 to 98°]", "Fe": "6 F at 1.88 to 2.01 Å [FeF₆ octahedron, angles 80 to 98°]", "F1, F4 and F7": "1 Fe at 1.97 to 2.01 Å, 1 Mg at 2.00 to 2.07 Å and 2 Ba at 2.90 to 3.14 Å", "F2": "1 Mg at 1.90 Å and 2 Ba at 2.59 and 2.63 Å", "F3 and F5": "1 Fe at 1.92 to 1.93 Å, 1 Mg at 1.96 to 1.99 Å and 1 Ba at 3.03 to 3.04 Å", "F6": "1 Fe at 1.88 Å and 2 Ba at 2.68 and 2.73 Å"}, "shortest_distances_of_other_pairs_Å": {"Mg–Fe": 3.11, "Ba–Mg": 3.75, "Ba–Fe": 3.81}, "lowest_mixture_of_other_formulas": [{"formula": "BaFeF5", "space_group": "P2_1/c", "share_of_atoms": 0.7, "formation_energy_eV_per_atom": -3.359, "structure_is_from": "the Materials Project"}, {"formula": "MgF2", "space_group": "P4_2/mnm", "share_of_atoms": 0.3, "formation_energy_eV_per_atom": -3.849, "structure_is_from": "the Materials Project"}], "energy_above_that_mixture_meV_per_atom": 3}, "notes_on_the_results": {"notes": ["The lowest orders that were compared lie within 1 meV per magnetic atom of each other, so in this method the crystal would order only below about 10 K, if at all, unless other pairs of spins couple more strongly.", "Through its 12 F, Ba shares faces with 1 Mg and 1 Fe, edges with 4 Ba, 2 Mg and 2 Fe, and corners with 2 Ba, 3 Mg and 3 Fe. Through its 6 F, Mg shares a face with 1 Ba, edges with 2 Ba and 1 Fe, and corners with 3 Ba and 3 Fe. Through its 6 F, Fe shares a face with 1 Ba, edges with 2 Ba and 1 Mg, and corners with 3 Ba and 3 Mg.", "The magnetic order is undecided, since the lowest states are too close to rank with confidence.", "The gap depends on the order: in r²SCAN+U and on the same k-points, another state, with a net moment of 2.5 μB per formula unit, has a gap that is 0.07 eV narrower.", "Occupations of the d shells' natural orbitals, out of 1 for each spin, with U = 2.5 eV on Fe: Fe, majority 1.00, 0.99 × 4 and minority 0.21, 0.19, 0.08 × 2, 0.07.", "The band gap is direct, at Γ. The conduction bands are as low at the zone-boundary point k = (0, 0.5, 0), to within 0.01 eV. Here k is in the reciprocal axes of the conventional cell."]}, "run_times": {"relaxation_and_ground_state": ["The learned potential PET-OMat, first guess at the structure, which DFT may not use (40 atoms): 13 s on 4 vCPUs (AMD EPYC).", "r²SCAN+U single point, 21 runs (spin-polarised): from 15 s (40 atoms, 20 k-points) to 1.7 min (40 atoms, 84 k-points) on 16 vCPUs (AMD EPYC), summing to 9.6 min.", "r²SCAN+U single point (40 atoms, 20 k-points, light settings): 25 s on 4 vCPUs (AMD EPYC).", "r²SCAN+U relaxation (40 atoms, 20 k-points, spin-polarised, 5 steps): 26 s on 16 vCPUs (AMD EPYC).", "r²SCAN+U single point with band energies, 2 runs (40 atoms, 84 k-points, spin-polarised): 1.7 min (bands at 19 k-points) and 2.8 min (bands at 75 k-points) on 16 vCPUs (AMD EPYC).", "Together these used 3.9 vCPU-hours."]}}